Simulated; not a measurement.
{"formula": "KNp2Cl8", "space_group": "P-1", "property": "relaxed structure and formation energy", "method": {"name": "r²SCAN+U (U = 1 eV on Np)", "program": "dft", "known_error": "On 18 oxides and halides of Np and Pu in our tests, each left out of the fit of its elements' energies, it missed measured formation enthalpies by 0.04 eV per atom on average, but, partly against estimated enthalpies, it put some halides 0.05 to 0.27 too low."}, "notes": ["A learned potential took the relaxation's first steps, and DFT finished it. No distortion of lower symmetry was looked for, except any that an order of spins or orbitals brings, so the crystal may be unstable against one.", "The values with spin–orbit coupling rest on a further run, with no atom moved and the spins started along c. All the others leave it out.", "The hull is built from a list of measured and predicted phases of these elements, in the same method. Most of those were relaxed by a learned potential and then loosely by DFT, which in a few left the potential's cell as it was.", "The energies of the metals with a U, and of O₂, F₂ and Cl₂, each have a shift that is fitted to measured formation enthalpies.", "In our tests on halides, partly against estimated enthalpies, the method favoured trivalent Np too much, by up to 0.25 eV per atom, which bears on the energy above the hull.", "The states at the Fermi level are averaged over about 0.1 eV.", "A label such as Cl1 counts that element's sites, in the structure's order.", "The formation energy is relative to bcc K, Np's fitted energy and Cl₂'s fitted energy.", "Our list of phases has no other structure of this formula, so none was compared.", "The moments on neptunium are the spins alone, without the orbital moment, which opposes the spin and is usually as large or larger. The real moments on neptunium, and their order, may be quite different, or they may vanish.", "Neptunium has no stable isotope, so this crystal is radioactive.", "The formation energy isn't corrected for spin–orbit coupling.", "r²SCAN+U can choose the wrong magnetic order, or give one to a crystal that really has none."], "caution": "Some of these results are doubtful; see the notes after them.", "values": {"formation_energy_eV_per_atom": -2.243, "energy_above_hull_meV_per_atom": 27, "band_gap_eV": 0.0, "states_at_fermi_level_per_eV_per_atom": 0.42, "unenhanced_sommerfeld_coefficient_mJ_per_K2_per_mol_of_atoms": 1.0, "density_g_per_cm3": 4.61, "volume_Å3_per_atom": 26.06, "magnetic_order": "ferromagnetic", "kind_of_order_is_decided_in_this_method": false, "net_moment_μB_per_formula_unit": 7.0, "band_gap_with_spin_orbit_eV": 0.0, "states_at_fermi_level_with_spin_orbit_per_eV_per_atom": 0.5, "dimensions_of_bonding": 3, "is_polar": false, "nearest_neighbours_Å": {"Np–Cl": 2.74, "K–Cl": 3.24}, "neighbours": {"K": "10 Cl at 3.24 to 3.54 Å [2 more Cl at 4.19 Å]", "Np": "8 Cl at 2.74 to 2.98 Å [NpCl₈ triangular dodecahedron]", "Cl1": "2 Np at 2.74 and 2.98 Å and 1 K at 3.24 Å", "Cl2": "2 Np at 2.76 and 2.80 Å (108° apart) and 1 K at 3.41 Å", "Cl3": "2 Np at 2.77 and 2.80 Å (109° apart) and 1 K at 3.44 Å", "Cl4": "2 Np at 2.78 and 2.91 Å (110° apart) and 2 K at 3.33 and 3.54 Å"}, "lowest_mixture_of_other_formulas": [{"formula": "K2NpCl6", "space_group": "P2_1/c", "share_of_atoms": 0.409, "formation_energy_eV_per_atom": -2.22, "structure_is_from": "Alexandria"}, {"formula": "NpCl3", "space_group": "P6_3/m", "share_of_atoms": 0.364, "formation_energy_eV_per_atom": -2.461, "structure_is_from": "the Materials Project"}, {"formula": "NpCl4", "space_group": "C2/m", "share_of_atoms": 0.227, "formation_energy_eV_per_atom": -2.055, "structure_is_by_analogy": true}], "energy_above_that_mixture_meV_per_atom": 27}, "structure": {"cell": {"a": 5.465, "b": 7.281, "c": 7.881, "alpha": 111.86, "beta": 93.87, "gamma": 97.01}, "sites": [["K", "1a", 0, 0, 0], ["Np", "2i", 0.4895, 0.6731, 0.3152], ["Cl", "2i", 0.0092, 0.7065, 0.224], ["Cl", "2i", 0.2214, 0.3808, 0.4107], ["Cl", "2i", 0.3585, 0.9344, 0.646], ["Cl", "2i", 0.4696, 0.6964, 0.9542]], "relaxed_in": "r²SCAN+U (U = 1 eV on Np)", "before_relaxation": {"source": "a calculated one from the Alexandria database", "space_group": "C2/m", "cell": {"a": 8.541, "b": 12.725, "c": 5.451, "beta": 100.01}, "sites": [["K", "2a", 0, 0, 0], ["Np", "4h", 0, 0.3208, 0.5], ["Cl", "4g", 0, 0.2618, 0], ["Cl", "4i", 0.4007, 0, 0.2241], ["Cl", "8j", 0.1911, 0.138, 0.5754]]}}, "notes_on_the_results": {"notes": ["The crystal's relaxation began in space group C2/m with 11 atoms in the primitive cell, and didn't keep that symmetry.", "Through its 8 Cl, Np shares edges with 3 Np, and corners with 2 Np. That count leaves out K.", "The NpCl₄ in the mixture lies 8 meV per atom below a measured form, which is in space group I4_1/amd (COD 4031207).", "The magnetic order is undecided, since the lowest states are too close to rank with confidence.", "Occupations of the f shells' natural orbitals, out of 1 for each spin, with U = 1 eV on Np: Np, majority 1.00 × 3, 0.57, 0.08, 0.05, 0.03 and minority 0.06, 0.04, 0.03 × 2, 0.02 × 2, 0.01. These 5f orbitals are found without spin–orbit coupling, which would mix them, so the real states are combinations of them.", "The electrons with a U may settle in several states, and this is the lowest that a search found in this cell. The orbitals with a U have less symmetry than the starting structure, and the atoms were free to follow. An order of f orbitals can distort a crystal far more here than it really does.", "Any gap is under 0.05 eV. Its Fermi level lies about 0.2 eV above a gap of about 0.6 eV, with 1 electron between them for every 11 atoms, and about 0.2 eV below a gap of about 1.5 eV, with 1 hole between them for every 11 atoms.", "The crystal comes out as a metal with its U, which suits insulators: a U favours moments, and an order of charges or orbitals that would open a gap can be missed."]}, "run_times": {"relaxation_and_ground_state": ["The learned potential PET-OMat, first guess at the structure, which DFT may not use (11 atoms): 7 s on 4 vCPUs (AMD EPYC).", "r²SCAN+U single point, 6 runs (11 atoms, spin-polarised): from 27 s (24 k-points, light settings) to 4.6 min (45 k-points) on 4 vCPUs (Intel Xeon), summing to 12 min.", "r²SCAN+U single point, 22 runs (spin-polarised): from 26 s (22 atoms, 48 k-points, light settings) to 8.0 min (22 atoms, 192 k-points) on 16 vCPUs, summing to 47 min.", "r²SCAN+U single point (44 atoms, 96 k-points, spin-polarised): 15 min on 32 vCPUs (Intel Xeon).", "r²SCAN+U search for the lowest filling of the orbitals, 3 runs (11 atoms, 12 k-points, spin-polarised, light settings): 39 s to 3.7 min each on 4 vCPUs (Intel Xeon), summing to 5.9 min.", "r²SCAN+U relaxation, 2 runs (11 atoms, spin-polarised): 5.7 min (160 k-points, 14 steps) and 5.9 min (140 k-points, 4 steps) on 16 vCPUs.", "r²SCAN+U single point with band energies, 3 runs (11 atoms, 384 k-points, spin-polarised): from 97 s (bands at 430 k-points) to 3.8 min (bands at 52 k-points) on 16 vCPUs, summing to 8.8 min.", "r²SCAN+U single point with density of states (11 atoms, 84 k-points, 672-point k-mesh for the density of states, spin-polarised): 3.0 min on 16 vCPUs (Intel Xeon).", "r²SCAN+U+SOC single point with density of states (11 atoms, 84 k-points, 672-point k-mesh for the density of states): 11 min on 16 vCPUs (Intel Xeon).", "Together these used 31 vCPU-hours."]}}